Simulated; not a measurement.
{"formula": "Y2InN", "space_group": "R-3m", "property": "electric field gradients and quadrupole couplings", "method": {"name": "r²SCAN", "program": "dft", "known_error": "In our tests on 74 crystals, 83 quadrupole couplings of various elements lay typically 10% from the measured ones, and within 25% four times in five, though small ones can be far off."}, "notes": ["The gradients are for atoms at rest. Vzz is the tensor's principal value of largest size. A coupling is the size of eQVzz/h, for the isotope's tabulated quadrupole moment Q (Stone, IAEA, INDC(NDS)-0833, 2021).", "Spin–orbit coupling is left out, which can move the gradients at and beside In. In our tests it moved some heavy elements' by next to nothing, and Bi's in Bi₂Se₃ by over half."], "caution": "Some of these results are doubtful; see the notes after them.", "values": {"sites": {"Y": {"Vzz_1e21_V_per_m2": 1.94, "asymmetry": 0.0}, "In": {"Vzz_1e21_V_per_m2": -30.8, "asymmetry": 0.0, "Vzz_axis": "along c", "isotope": "115In", "quadrupole_coupling_size_MHz": 575, "highest_NQR_line_MHz": 95.9}, "N": {"Vzz_1e21_V_per_m2": 0.11, "asymmetry": 0.0, "isotope": "14N", "quadrupole_coupling_size_MHz": 0.054, "highest_NQR_line_MHz": 0.041}}}, "structure": {"cell": {"a": 3.534, "c": 23.455}, "sites": [["Y", "6c", 0, 0, 0.2235], ["In", "3a", 0, 0, 0], ["N", "3b", 0, 0, 0.5]], "relaxed_in": "r²SCAN", "starting_structure": "a calculated one from the Alexandria database"}, "ground_state": {"method": "r²SCAN", "program": "dft", "energy_above_hull_meV_per_atom": 97, "magnetic_order": "none"}, "notes_on_the_results": {"notes": ["By Löwdin's projections, In's p orbital along the axis of Vzz holds 1.10 electrons, and the two across it 0.60 each on average. These counts move charge from anions to cations, so they compare only between sites with like neighbours, and to about 0.03 electron. In our tests such counts followed large changes of a gradient, but not always those of about 10%.", "At Y and N, a coarser mesh of k-points may change the gradient by up to a quarter, or by 0.04 × 10²¹ V/m² where it is small."]}, "run_times": {"this_property": ["r²SCAN single point with electric field gradients, 2 runs (4 atoms): 9 s (6,125 k-points) and 17 s (16,000 k-points) on 16 vCPUs (AMD EPYC).", "r²SCAN single point (4 atoms, 2,700 k-points): 12 s on 4 vCPUs (AMD EPYC).", "Together these used 7.7 vCPU-minutes."]}}